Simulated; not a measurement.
{"formula": "BaIn2ThTe4", "space_group": "P2/m", "property": "band gap", "method": {"name": "HSE06, without phonons or spin–orbit coupling, but for the values that name the coupling", "program": "dft", "known_error": "In our tests on 27 semiconductors to which it gave under 1 eV, HSE06 missed the measured gap by 0.2 eV on average."}, "notes": ["The change that spin–orbit coupling makes to the gap is from HSE06 made self-consistent with it.", "Coordinates of k are in the reciprocal axes of the conventional cell."], "structure": {"cell": {"a": 8.211, "b": 4.645, "c": 8.366, "beta": 108.25}, "sites": [["Ba", "1a", 0, 0, 0], ["In", "1f", 0, 0.5, 0.5], ["In", "1g", 0.5, 0, 0.5], ["Th", "1e", 0.5, 0.5, 0], ["Te", "2m", 0.2816, 0, 0.7689], ["Te", "2n", 0.2768, 0.5, 0.2393]], "relaxed_in": "r²SCAN+rVV10", "starting_structure": "a calculated one from the Alexandria database"}, "values": {"band_gap_eV": 0.42, "gap_type": "indirect", "valence_top_at": "zone-boundary point k = (0, 0, 0.5)", "conduction_bottom_at": "Γ", "least_direct_gap_eV": 0.57, "least_direct_gap_at": "zone-boundary point k = (0, 0, 0.5)", "band_gap_with_spin_orbit_eV": 0.38, "least_direct_gap_with_spin_orbit_eV": 0.52}, "ground_state": {"method": "r²SCAN+rVV10", "program": "dft", "energy_above_hull_meV_per_atom": 106, "band_gap_eV": 0.31, "band_gap_with_spin_orbit_eV": 0.28, "magnetic_order": "none"}, "notes_on_the_results": {"notes": ["The coupling changes the ground state's gap by at most a third, and on average narrows its direct gaps by under a third of the least one, so the bands are taken not to be inverted by it."]}, "run_times": {"this_property": ["HSE06 single point with band energies, 3 runs (8 atoms): from 17 s (54 k-points, bands at 4 k-points) to 27 s (30 k-points, bands at 4 k-points) on 16 vCPUs (Intel Xeon), summing to 62 s.", "HSE06+SOC single point (8 atoms, 30 k-points): 84 s on 16 vCPUs (Intel Xeon).", "HSE06+SOC single point with band energies (8 atoms, 30 k-points, bands at 7 k-points): 1.8 min on 32 vCPUs (Intel Xeon).", "Together these used 96 vCPU-minutes."]}}